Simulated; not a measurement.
{"formula": "CuZn2Al", "space_group": "Pmmn", "property": "plasma frequency and Fermi velocity", "method": {"name": "r²SCAN", "program": "The DFT code and BoltzTraP2 26.3.1", "known_error": "In our tests on 28 metals, its plasma frequencies missed the measured ones by 13% in the median and were mostly too high, most of all in the magnets Fe and FeSn, at 1.7 and 2.6 times the measured."}, "notes": ["BoltzTraP2 interpolated the bands from 15138 irreducible k-points. The sums over the Fermi surface are at 300 K, without spin–orbit coupling. The plasma frequency is Drude's, unscreened. All electrons are taken to have one mean free path λ, which isn't calculated. Correlations that make electrons heavier are left out."], "structure": {"origin_choice": 2, "cell": {"a": 4.536, "b": 5.207, "c": 4.601}, "sites": [["Cu", "2a", 0.25, 0.25, 0.1628], ["Zn", "4e", 0.25, 0.0015, 0.6588], ["Al", "2b", 0.25, 0.75, 0.1495]], "relaxed_in": "r²SCAN", "starting_structure": "a calculated one from the Alexandria database"}, "values": {"plasma_frequency_eV": 7.3, "rms_fermi_velocity_1e5_m_per_s": 12.3, "resistivity_times_mean_free_path_1e-16_ohm_m2": 11.8, "lowest_plasma_frequency_eV": 5.99, "highest_plasma_frequency_eV": 9.04, "resistivity_times_mean_free_path_along_best_axis_1e-16_ohm_m2": 8.17, "resistivity_times_mean_free_path_along_worst_axis_1e-16_ohm_m2": 16.3}, "ground_state": {"method": "r²SCAN", "program": "dft", "energy_above_hull_meV_per_atom": 63, "magnetic_order": "none"}, "notes_on_the_results": {"notes": ["The plasma frequency is 9.04 eV along a, 6.52 along b and 5.99 along c, with a root mean square of 7.30. On their own k-mesh, these sums have 0.18 states per eV and atom at the Fermi level.", "The resistivity times λ is 8.17 × 10⁻¹⁶ Ω m² along a, 14.4 along b and 16.3 along c, with a harmonic mean of 11.8."]}, "run_times": {"this_property": ["r²SCAN single point with band energies (8 atoms, 420 k-points, bands at 128 k-points): 11 s on 4 vCPUs (AMD EPYC).", "r²SCAN single point with band energies, 20 runs (8 atoms, 420 k-points): from 9 s (bands at 320 k-points) to 25 s (bands at 1,892 k-points) on 16 vCPUs, summing to 5.3 min.", "BoltzTraP2, band interpolation and Boltzmann transport, 4 runs (8 atoms, 7 bands): from 14 s (128 irreducible k-points) to 44 s (2,090 irreducible k-points) on 4 vCPUs (AMD EPYC), summing to 90 s.", "BoltzTraP2, band interpolation and Boltzmann transport, 2 runs (8 atoms, 7 bands): 1.9 min (5,625 irreducible k-points) and 16 min (15,138 irreducible k-points) on 32 vCPUs.", "Together these used 11 vCPU-hours."]}}